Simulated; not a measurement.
{"material": "amorphous Si₇₉Mg₂₁ oxynitride with 47% N", "family": "silicate glasses and oxynitrides", "design": {"base": "Si", "second": "Mg", "second_percent": 21, "third": null, "third_percent": 0, "fourth": null, "fourth_percent": 0, "nitrogen": 47}, "nominal_atomic_percent": {"Mg": 8.57, "N": 27.81, "O": 31.36, "Si": 32.25}, "method": "One cell of this glass, which learned potentials quenched from the melt and DFT then relaxed. One cell's values scatter about the glass's. Springs kept the hot anions from pairing. So fast a quench leaves more disorder than a real glass has, and the composition may really crystallise or unmix. VASP then calculated the cells in r²SCAN+rVV10 at one k-point, without spin. A cell counts as relaxed if no force is over 0.15 eV/Å. A learned potential proposes how the ions follow a strain or a field, and directions in which it slides are pinned. That can leave one cell's modulus a fifth too high. The moduli are Voigt's averages, an upper bound. Neighbours are counted within 1.32 times the cation's usual distance to its three nearest anions, and their means are over the cations. The mean bond length averages each kind of bond's median. The formation energy is from the elements' crystals and molecules, whose runs had their own cutoff and k-meshes, with no correction. The electrons' responses are plain r²SCAN's. The spectrum is of independent electrons on a finer mesh, with the empty bands raised by HSE06's shift. Tauc's line is fitted where α is 30,000 to 200,000 per cm, and no gap is given where it ends well below the cells' lowest transitions. The index is at 633 nm, from ε∞ in a finite field, with that spectrum's dispersion.", "check_against_measurements": {"summary": "Against measurements on dense films and bulk glasses of oxides and oxynitrides, this method's mean error, and its root-mean-square error in a change, were: density 1% low and 5% (45 cases); Young's modulus 18% low and 21% (29 cases); index 1% high and 3% (34 cases); dielectric constant κ 3% low and 37% (76 cases); Tauc gap 13% low and 23% (31 cases, and 1 with no value). Over amorphous materials of all sorts, they were 1% high and 2% for 50 bond lengths, and 1% high and 13% for 53 coordination numbers. No formation energy or thermal conductivity was compared.", "properties": {"density": {"bar": "met", "least_change_taken_as_resolved": "12%"}, "Young's modulus": {"bar": "missed, with an error in a change of 21% (23% among films), against a bar of 11% and 64% for predicting no change", "least_change_taken_as_resolved": "26%"}, "refractive index": {"bar": "missed, with an error in a change of 4.1% among films, against a bar of 3.5% and 19% for predicting no change", "least_change_taken_as_resolved": "7%"}, "dielectric constant κ": {"bar": "missed, with an error in a change of 37% (45% among films), against a bar of 15% and 90% for predicting no change", "least_change_taken_as_resolved": "45%"}, "Tauc gap": {"bar": "missed, with an error in a change of 23%, against a bar of 9% and 39% for predicting no change", "least_change_taken_as_resolved": "26%"}, "mean bond length": {"bar": "missed, with an error in a change of 2.7% among films, against a bar of 2% and 22% for predicting no change", "least_change_taken_as_resolved": "4%"}, "mean coordination number": {"bar": "missed, with an error in a change of 13% (15% among films), against a bar of 10% and 69% for predicting no change", "least_change_taken_as_resolved": "17%"}}}, "atoms_in_the_cell": {"Mg": 8, "N": 28, "O": 32, "Si": 33}, "density_g_per_cm3": 2.904, "youngs_modulus_gpa": 159.893, "mean_coordination": 4.268, "mean_bond_length_angstrom": 1.793, "formation_energy_ev_per_atom": -2.017, "static_dielectric_constant": 8.072, "refractive_index": 1.794, "tauc_gap_ev": 5.054, "bulk_modulus_gpa": 106.432, "shear_modulus_gpa": 63.977, "electronic_dielectric_constant": 3.151, "hse06_gap_between_levels_at_gamma_ev": 4.332, "failures": [], "structure_from_the_learned_potential": {"cubic_cell_side_angstrom": 10.526, "positions_angstrom": {"Mg": [[3.474, 3.46, 3.756], [0.882, 2.305, 7.824], [8.344, 7.024, 9.44], [5.395, 7.189, 1.077], [5.553, 2.8, 5.865], [4.169, 8.729, 9.543], [1.316, 9.964, 2.002], [6.115, 2.138, 2.96]], "N": [[6.734, 5.715, 9.041], [8.349, 10.306, 1.384], [6.499, 8.91, 6.235], [7.509, 1.043, 3.733], [6.151, 6.334, 6.142], [3.931, 6.899, 2.539], [7.126, 6.166, 3.417], [7.999, 8.997, 9.488], [10.334, 0.336, 3.317], [10.058, 10.356, 8.068], [2.038, 0.656, 8.405], [1.417, 2.931, 3.991], [3.834, 7.977, 5.314], [5.229, 3.354, 9.943], [8.203, 3.944, 10.487], [4.626, 4.656, 7.475], [2.552, 3.875, 8.567], [4.639, 10.043, 8.067], [8.487, 5.011, 5.739], [0.425, 10.5, 0.223], [3.216, 0.098, 5.757], [1.062, 8.848, 6.278], [4.666, 9.775, 3.351], [5.884, 4.197, 4.335], [0.344, 5.676, 4.464], [5.64, 9.231, 0.632], [8.835, 10.316, 5.736], [7.838, 8.944, 3.591]], "O": [[1.262, 8.481, 8.907], [9.912, 4.706, 2.055], [9.183, 3.389, 8.01], [8.69, 1.189, 9.772], [4.668, 3.594, 2.125], [2.83, 2.535, 0.333], [4.881, 7.388, 7.877], [7.582, 2.536, 6.234], [9.599, 2.184, 1.469], [0.679, 1.006, 5.861], [2.213, 8.907, 3.744], [8.847, 7.599, 5.498], [7.253, 0.488, 7.863], [0.266, 3.792, 6.392], [9.59, 7.232, 2.711], [3.1, 9.868, 1.129], [2.598, 4.558, 5.727], [7.456, 3.566, 2.379], [2.372, 6.537, 7.524], [5.737, 0.727, 5.827], [6.116, 5.304, 1.113], [1.323, 6.71, 1.95], [9.788, 5.796, 9.403], [0.395, 3.466, 9.906], [4.217, 2.096, 7.459], [7.546, 7.628, 1.18], [5.011, 1.26, 1.372], [3.586, 7.127, 0.004], [2.44, 4.96, 0.691], [4.496, 1.895, 4.158], [10.44, 6.605, 7.091], [9.448, 2.403, 4.962]], "Si": [[7.351, 9.215, 0.508], [1.105, 4.219, 5.034], [6.309, 4.764, 2.719], [10.425, 10.192, 6.433], [6.936, 5.42, 4.989], [0.337, 1.62, 4.3], [5.239, 7.767, 6.269], [6.6, 4.527, 10.212], [8.599, 10.447, 3.055], [8.139, 1.325, 5.209], [9.701, 6.253, 5.682], [8.476, 10.445, 8.768], [8.847, 3.595, 1.499], [0.899, 10.148, 9.169], [2.478, 9.127, 5.384], [5.723, 5.941, 7.758], [4.247, 3.358, 8.519], [8.004, 7.478, 2.772], [9.033, 3.521, 6.35], [2.925, 5.048, 7.28], [9.519, 0.782, 0.589], [4.598, 10.151, 1.6], [7.928, 8.918, 5.286], [2.809, 6.487, 1.273], [1.973, 3.804, 10.208], [3.429, 0.53, 7.498], [0.09, 6.01, 2.757], [3.776, 8.212, 3.563], [6.024, 10.267, 7.163], [4.392, 2.68, 0.792], [4.526, 0.371, 4.684], [1.124, 7.61, 7.523], [9.5, 4.251, 9.386]]}}, "structure_relaxed_by_dft": {"cubic_cell_side_angstrom": 10.501, "positions_angstrom": {"Mg": [[3.499, 3.506, 3.779], [0.857, 2.291, 7.793], [8.348, 7.006, 9.455], [5.39, 7.173, 1.056], [5.529, 2.792, 5.858], [4.158, 8.711, 9.518], [1.305, 9.919, 2.009], [6.093, 2.132, 2.952]], "N": [[6.748, 5.7, 9.013], [8.33, 10.275, 1.381], [6.485, 8.889, 6.23], [7.488, 1.044, 3.723], [6.14, 6.328, 6.13], [3.93, 6.864, 2.531], [7.084, 6.151, 3.391], [7.976, 8.982, 9.455], [10.309, 0.332, 3.308], [10.033, 10.35, 8.052], [2.032, 0.668, 8.393], [1.421, 2.926, 3.98], [3.818, 7.957, 5.301], [5.233, 3.341, 9.918], [8.193, 3.933, 10.472], [4.632, 4.639, 7.455], [2.552, 3.867, 8.545], [4.617, 10.012, 8.035], [8.463, 5.002, 5.706], [0.42, 10.47, 0.231], [3.196, 0.096, 5.737], [1.05, 8.823, 6.269], [4.656, 9.744, 3.335], [5.845, 4.192, 4.327], [0.353, 5.676, 4.453], [5.618, 9.213, 0.615], [8.809, 10.294, 5.722], [7.803, 8.919, 3.585]], "O": [[1.262, 8.466, 8.891], [9.89, 4.696, 2.061], [9.161, 3.375, 7.988], [8.668, 1.197, 9.761], [4.684, 3.604, 2.121], [2.838, 2.516, 0.33], [4.872, 7.371, 7.88], [7.546, 2.545, 6.218], [9.58, 2.178, 1.485], [0.686, 1.011, 5.855], [2.196, 8.875, 3.72], [8.831, 7.583, 5.486], [7.232, 0.505, 7.844], [0.271, 3.798, 6.378], [9.564, 7.226, 2.693], [3.082, 9.839, 1.126], [2.614, 4.55, 5.701], [7.421, 3.551, 2.372], [2.371, 6.522, 7.499], [5.722, 0.729, 5.807], [6.104, 5.3, 1.089], [1.323, 6.691, 1.933], [9.799, 5.775, 9.405], [0.395, 3.426, 9.883], [4.206, 2.085, 7.435], [7.519, 7.609, 1.163], [5.005, 1.26, 1.381], [3.581, 7.106, 10.494], [2.443, 4.931, 0.694], [4.468, 1.892, 4.131], [10.408, 6.579, 7.091], [9.423, 2.391, 4.965]], "Si": [[7.327, 9.201, 0.496], [1.11, 4.214, 5.018], [6.253, 4.744, 2.697], [10.398, 10.17, 6.419], [6.907, 5.414, 4.966], [0.346, 1.616, 4.288], [5.217, 7.754, 6.266], [6.6, 4.515, 10.183], [8.576, 10.418, 3.049], [8.102, 1.321, 5.206], [9.679, 6.237, 5.672], [8.456, 10.433, 8.748], [8.823, 3.586, 1.512], [0.898, 10.134, 9.156], [2.458, 9.098, 5.366], [5.726, 5.93, 7.744], [4.245, 3.342, 8.5], [7.975, 7.458, 2.758], [9.006, 3.52, 6.328], [2.934, 5.036, 7.262], [9.499, 0.78, 0.601], [4.583, 10.125, 1.593], [7.905, 8.894, 5.277], [2.81, 6.46, 1.264], [1.97, 3.78, 10.18], [3.408, 0.526, 7.473], [0.091, 6.006, 2.751], [3.766, 8.182, 3.548], [6.007, 10.247, 7.15], [4.397, 2.676, 0.787], [4.508, 0.37, 4.665], [1.117, 7.587, 7.514], [9.486, 4.231, 9.369]]}}, "run_times": ["melt and quench on the learned potential PET-MAD-S 1.6 (with VASP's single points, to correct its pressure), 6 runs (100 to 103 atoms): 6,706 to 8,134 s each on 4 vCPUs (AMD EPYC).", "r²SCAN+rVV10 relaxation in VASP, 6 runs (100 to 103 atoms): 163 to 533 s each on 16 vCPUs (AMD EPYC, Intel Xeon).", "r²SCAN response to a field in VASP, 4 runs (100 to 101 atoms): 444 to 1,117 s each on 16 vCPUs (AMD EPYC, Intel Xeon).", "r²SCAN+rVV10 force constants in VASP, 4 runs (100 to 101 atoms): 375 to 591 s each on 16 vCPUs (AMD EPYC, Intel Xeon).", "r²SCAN+rVV10 elastic constants in VASP, 6 runs (100 to 103 atoms): 664 to 1,232 s each on 16 vCPUs (AMD EPYC).", "HSE06 levels in VASP, 4 runs (100 to 101 atoms): 73 to 188 s each on 16 vCPUs (AMD EPYC, Intel Xeon).", "r²SCAN optical spectrum in VASP, 4 runs (100 to 101 atoms): 507 to 1,171 s each on 16 vCPUs (AMD EPYC, Intel Xeon)."]}